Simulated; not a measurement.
{"formula": "La2Ga6Sn", "space_group": "P-3m1", "property": "plasma frequency and Fermi velocity", "method": {"name": "r²SCAN", "program": "The DFT code and BoltzTraP2 26.3.1", "known_error": "In our tests on 28 metals, its plasma frequencies missed the measured ones by 13% in the median and were mostly too high, most of all in the magnets Fe and FeSn, at 1.7 and 2.6 times the measured."}, "notes": ["BoltzTraP2 interpolated the bands from 888 irreducible k-points. The sums over the Fermi surface are at 300 K, without spin–orbit coupling. The plasma frequency is Drude's, unscreened. All electrons are taken to have one mean free path λ, which isn't calculated. Correlations that make electrons heavier are left out.", "The remaining notes are on the crystal's structure and ground state.", "r²SCAN puts grey tin, the reference for Sn, about 0.1 eV per atom too far below white tin, the metal (against the real difference in Mehl et al., arXiv:2010.07168). So a metal's formation energy can be about 0.1 eV too high for each Sn atom, as our fit to measured intermetallics also finds, with a wide scatter. That changes its energy above the hull only where elemental Sn is a competing phase."], "values": {"plasma_frequency_eV": 4.62, "rms_fermi_velocity_1e5_m_per_s": 7.08, "resistivity_times_mean_free_path_1e-16_ohm_m2": 17.6, "lowest_plasma_frequency_eV": 4.26, "highest_plasma_frequency_eV": 4.78, "resistivity_times_mean_free_path_along_best_axis_1e-16_ohm_m2": 16.8, "resistivity_times_mean_free_path_along_worst_axis_1e-16_ohm_m2": 19.7}, "structure": {"cell": {"a": 6.21, "c": 5.819}, "sites": [["La", "2d", "1/3", "2/3", 0.1445], ["Ga", "6i", 0.1859, 0.8141, 0.6507], ["Sn", "1a", 0, 0, 0]], "relaxed_in": "r²SCAN", "starting_structure": "a calculated one from the Alexandria database"}, "ground_state": {"method": "r²SCAN", "program": "dft", "energy_above_hull_meV_per_atom": 80, "magnetic_order": "none"}, "notes_on_the_results": {"notes": ["The plasma frequency is 4.78 eV in the ab plane and 4.26 along c, with a root mean square of 4.62. On their own k-mesh, these sums have 0.35 states per eV and atom at the Fermi level.", "The resistivity times λ is 16.8 × 10⁻¹⁶ Ω m² in the ab plane and 19.7 along c, with a harmonic mean of 17.6."]}, "run_times": {"this_property": ["r²SCAN single point with band energies (9 atoms, 336 k-points, bands at 62 k-points): 23 s on 4 vCPUs (AMD EPYC).", "r²SCAN single point with band energies, 6 runs (9 atoms, 336 k-points): from 9 s (bands at 126 k-points) to 22 s (bands at 888 k-points) on 16 vCPUs (AMD EPYC), summing to 97 s.", "BoltzTraP2, band interpolation and Boltzmann transport, 4 runs (9 atoms): from 5 s (4 bands, 62 irreducible k-points) to 11 s (5 bands, 888 irreducible k-points) on 4 vCPUs (AMD EPYC), summing to 29 s.", "Together these used 29 vCPU-minutes."]}}